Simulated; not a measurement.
{"formula": "Ti12InGa3", "space_group": "Pmmm", "property": "orbital make-up of the electronic states", "method": {"name": "r²SCAN, with Löwdin's projections of the states", "program": "our DFT code", "known_error": "In our tests on 61 crystals, our DFT code and VASP agreed within 0.05 eV on a centre and 1 point on a share nine times in ten, but another choice of orbitals often changes a share by 10 to 60% of itself, and typically moves a centre by 0.1 eV, or by 0.3 for an early metal's d and 0.7 for a metal's p."}, "notes": ["Our DFT code projects the states on free atoms' orbitals, made orthogonal by Löwdin's method, and our own script averages over energy, so counts and shares are approximate.", "A shell's centre is the mean energy of the middle 80% of its filled states, over all its element's atoms, and its marks are the means around their 10% and 90% points. Its count includes its share of the bonds, so a formally empty shell has one too.", "Energies are from the Fermi level, and states are counted down to −17 eV. A shell may have gaps between its marks, so its centre is a mean and needn't be a level. Weight in a distant band can pull a mark far out, and the centre too.", "Densities of states are of both spins, and are converged to about 5%, except beside narrow peaks and in dips. Those at the Fermi level are averaged over about 0.1 eV, so beside a steep edge they take in its tail.", "The rest of the states lies in shells that aren't named, such as most elements' outer s, or in no orbital, as between the atoms. Most metals' empty p shells aren't projected on, so their neighbours' counts and shares take in part of that weight.", "These states are calculated without spin–orbit coupling, which would split In 5p.", "The remaining notes are on the crystal's structure and ground state.", "r²SCAN can give a metal moments that are too large, or that the real one lacks, and can choose the wrong order."], "values": {"filled_shells": {"Ti 3d": {"electrons_per_atom": 2.9, "centre_eV": -1.3, "lower_mark_eV": -3.3, "upper_mark_eV": -0.3}, "In 5s": {"electrons_per_atom": 1.2, "centre_eV": -6.56, "lower_mark_eV": -7.6, "upper_mark_eV": -4.0}, "In 5p": {"electrons_per_atom": 2.8, "centre_eV": -2.52, "lower_mark_eV": -4.2, "upper_mark_eV": -1.0}, "Ga 4s": {"electrons_per_atom": 1.2, "centre_eV": -6.97, "lower_mark_eV": -7.9, "upper_mark_eV": -4.6}, "Ga 4p": {"electrons_per_atom": 2.8, "centre_eV": -2.5, "lower_mark_eV": -4.1, "upper_mark_eV": -1.0}}, "states_at_the_fermi_level_per_eV_per_atom": 0.91, "mean_states_per_eV_per_atom_in_ranges_from_the_fermi_level": {"−1.5 to 0 eV": 1.14, "−0.3 to 0 eV": 0.67, "0 to 0.3 eV": 1.27, "0 to 1.5 eV": 1.01}, "shares_at_the_fermi_level_percent": {"Ti 3d": 85, "Ga 4p": 5, "In 5p": 2, "the rest": 7}, "states_at_the_fermi_level_per_eV_per_atom_of_its_element": {"Ti 3d": 1.02, "In 5s": 0.02, "In 5p": 0.32, "Ga 4s": 0.019, "Ga 4p": 0.24}}, "structure": {"cell": {"a": 5.123, "b": 5.12, "c": 10.207}, "sites": [["Ti", "2m", 0, 0.244, 0], ["Ti", "2n", 0, 0.2506, 0.5], ["Ti", "2s", 0.5, 0, 0.1278], ["Ti", "2s", 0.5, 0, 0.3763], ["Ti", "4x", 0.2499, 0.5, 0.2572], ["In", "1f", 0.5, 0.5, 0], ["Ga", "1h", 0.5, 0.5, 0.5], ["Ga", "2q", 0, 0, 0.2509]], "relaxed_in": "r²SCAN", "starting_structure": "a calculated one from the Alexandria database"}, "ground_state": {"method": "r²SCAN", "program": "our DFT code", "energy_above_hull_meV_per_atom": 18, "magnetic_order": "antiferromagnetic"}, "notes_on_the_results": {"notes": ["Within 1.5 eV of the Fermi level the density of states, per eV and atom and averaged over about 0.1 eV, is highest (1.59) at +0.55 eV. It stays above half of that from −0.08 to +0.88 eV. Within 1.5 eV of the Fermi level it is lowest (0.40) at +1.10 eV."]}, "run_times": {"this_property": ["Our DFT code, r²SCAN single point with density of states (32 atoms, 112 k-points, 637-point k-mesh for the density of states, spin-polarised): 7.4 min on 16 vCPUs (AMD EPYC)."]}}